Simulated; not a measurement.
{"formula": "NbB", "space_group": "Cmcm", "property": "relaxed structure and ground state", "method": {"name": "LAK", "program": "VASP 6.6.1", "in_general": "The crystal is relaxed with density functional theory in VASP, a plane-wave PAW code, using LAK, a meta-GGA functional, with spin. DFT starts from a learned potential's guess (PET-MAD or PET-OMat) where that lies near the starting structure, and from the starting structure too where the guess goes far. A few collinear magnetic orders are tried wherever a moment survives, and the relaxation keeps the starting symmetry unless such an order lowers it. All this is at 0 K, for perfectly ordered crystals, without zero-point energy, spin–orbit coupling, a Hubbard U or long-range dispersion forces. VASP gives the energies, forces and stresses, and our own optimiser moves the atoms and the cell, with the stress corrected for the finite cutoff."}, "structure": {"cell": {"a": 3.329, "b": 8.825, "c": 3.185}, "sites": [["Nb", "4c", 0, 0.1448, 0.25], ["B", "4c", 0, 0.4425, 0.25]], "relaxed_in": "LAK", "starting_structure": "a measured one from the Crystallography Open Database", "before_relaxation": {"space_group": "Cmcm", "cell": {"a": 3.298, "b": 8.724, "c": 3.166}, "sites": [["Nb", "4c", 0, 0.146, 0.25], ["B", "4c", 0, 0.444, 0.25]]}}, "values": {"volume_Å3_per_atom": 11.7, "density_g_per_cm3": 7.36, "formation_energy_eV_per_atom": -0.85, "band_gap_eV": 0.0, "magnetic_order": "none"}, "measured": ["Measured at an unlisted temperature: a = 3.298 Å, b = 8.724 Å and c = 3.166 Å (Acta Chemica Scandinavica, 1950; COD 1511254). The relaxed volume is 2.7% larger. In the measured cell, the relaxed fractional coordinates put every atom within 0.02 Å of its measured place."], "notes_on_the_results": {"notes": ["Relaxed NbB: space group Cmcm, 4 atoms in the primitive cell, 11.70 Å³ per atom, 7.36 g/cm³", "Neighbours: Nb has 7 B (4 at 2.43, 2 at 2.44 and 1 at 2.63 Å) and 10 Nb at 2.96 to 3.33 Å. B has 2 B at 1.89 Å (115° apart) and 7 Nb (4 at 2.43, 2 at 2.44 and 1 at 2.63 Å).", "Formation energy: −0.850 eV per atom, from bcc Nb (space group Im-3m) and α-rhombohedral B (space group R-3m).", "Magnetism: no moments. No lower state came from starting with parallel spins.", "Band gap (LAK): none, so it is a metal. Its electrons could fill whole bands, but these overlap the next by at least 1.82 eV. The density of states at the Fermi level, averaged over about 0.1 eV, is 0.23 per eV per atom."]}, "run_times": {"this_calculation": ["VASP, LAK single point, 3 runs (4 atoms, light settings): from 29 s (480 k-points) to 60 s (480 k-points, spin-polarised) on 4 vCPUs (Intel Xeon), summing to 2.0 min.", "The learned potential PET-OMat, finite-difference Hessian to precondition DFT's relaxation, 2 runs (4 atoms): 5 to 6 s each on 4 vCPUs (AMD EPYC).", "VASP, LAK relaxation (4 atoms, 400 k-points, 3 steps): 80 s on 4 vCPUs (Intel Xeon).", "VASP, LAK relaxation (4 atoms, 2,304 k-points, 4 steps): 3.3 min on 16 vCPUs (Intel Xeon).", "VASP, LAK single point with band energies (4 atoms, 864 k-points, bands at 375 k-points): 3.8 min on 4 vCPUs (Intel Xeon).", "Together these used 82 vCPU-minutes."]}}